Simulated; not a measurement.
{"formula": "MnGeSe3", "space_group": "P2_1/m", "property": "plasma frequency and Fermi velocity", "method": {"name": "r²SCAN+rVV10", "program": "The DFT code and BoltzTraP2 26.3.1", "known_error": "In our tests on 28 metals, its plasma frequencies missed the measured ones by 13% in the median and were mostly too high, most of all in the magnets Fe and FeSn, at 1.7 and 2.6 times the measured."}, "notes": ["BoltzTraP2 interpolated the bands from 252 irreducible k-points. The sums over the Fermi surface are at 300 K, without spin–orbit coupling. The plasma frequency is Drude's, unscreened. All electrons are taken to have one mean free path λ, which isn't calculated. Correlations that make electrons heavier are left out.", "These are the figures of the magnetic order that is given, and can change much with that order.", "The remaining notes are on the crystal's structure and ground state.", "Without a U, r²SCAN+rVV10 can turn an insulating sulfide or selenide with moments into a metal, as r²SCAN did GaV₄S₈ in our tests, though most such metals had no gap in HSE06 either.", "r²SCAN+rVV10 can give a metal moments that are too large, or that the real one lacks, and can choose the wrong order."], "structure": {"cell": {"a": 6.471, "b": 3.654, "c": 9.207, "beta": 89.86}, "sites": [["Mn", "2e", 0.0768, 0.25, 0.3262], ["Ge", "2e", 0.425, 0.25, 0.6979], ["Se", "2e", 0.0823, 0.25, 0.825], ["Se", "2e", 0.3978, 0.25, 0.1648], ["Se", "2e", 0.7719, 0.25, 0.5097]], "relaxed_in": "r²SCAN+rVV10", "starting_structure": "a calculated one from the Alexandria database"}, "values": {"plasma_frequency_eV": 2.13, "rms_fermi_velocity_1e5_m_per_s": 3.03, "resistivity_times_mean_free_path_1e-16_ohm_m2": 36.5, "lowest_plasma_frequency_eV": 1.63, "highest_plasma_frequency_eV": 2.42, "resistivity_times_mean_free_path_along_best_axis_1e-16_ohm_m2": 30.4, "resistivity_times_mean_free_path_along_worst_axis_1e-16_ohm_m2": 53.8, "spin_polarisation_of_current_percent": 46}, "ground_state": {"method": "r²SCAN+rVV10", "program": "dft", "energy_above_hull_meV_per_atom": 63, "magnetic_order": "ferromagnetic"}, "notes_on_the_results": {"notes": ["The plasma frequency is 2.42 eV along b, 2.25 at 6° from a and 1.63 at 6° from the normal to the ab plane, with a root mean square of 2.13.", "The resistivity times λ is 30.4 × 10⁻¹⁶ Ω m² along b, 32.6 at 10° from a and 53.8 at 10° from the normal to the ab plane, with a harmonic mean of 36.5.", "The mean plasma frequency is 1.82 eV for the majority spin and 1.11 eV for the minority spin, which add in squares. In these sums the two spins have 0.33 and 0.08 states per eV and atom, with root-mean-square velocities of 2.91 and 3.48 × 10⁵ m/s. With one relaxation time, the current's spin polarisation is 46%, in favour of the majority spin."]}, "run_times": {"this_property": ["r²SCAN+rVV10 single point with band energies, 3 runs (10 atoms, 512 k-points, spin-polarised): from 38 s (bands at 104 k-points) to 52 s (bands at 320 k-points) on 16 vCPUs (AMD EPYC), summing to 2.2 min.", "BoltzTraP2, band interpolation and Boltzmann transport, 2 runs (10 atoms, 8 bands): 5 s (104 irreducible k-points) and 5 s (252 irreducible k-points) on 4 vCPUs (AMD EPYC).", "Together these used 36 vCPU-minutes."]}}